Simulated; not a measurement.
{"formula": "AgZnPS4", "space_group": "I-4", "property": "refractive index and optical absorption", "method": {"name": "r²SCAN by independent particles, moved to HSE06's gap, without excitons, local fields, phonons or spin–orbit coupling", "program": "dft", "known_error": "In our tests on 54 crystals with direct gaps over 1.2 eV, it missed the refractive index measured below the gap by 3% on average, while Abbe numbers were about a quarter too high, and absorption near the edge was often only half the measured."}, "notes": ["The onsets share the error of HSE06's gap. In our tests on 80 compounds of Cu or Ag, HSE06 missed the measured gap by 0.35 eV on average, and was usually too narrow.", "Coordinates of k are in the reciprocal axes of the conventional cell.", "The remaining notes are on the crystal's structure and ground state.", "r²SCAN puts Cu's and Ag's filled d levels too high, so such a compound's gap is typically 0.6 to 1.1 eV too narrow, and can close."], "values": {"refractive_index_at_long_wavelengths": 2.31, "electronic_permittivity": 5.33, "refractive_index_at_589_nm": 2.41, "refractive_index_at_589_nm_by_polarisation": {"across c": 2.43, "along c": 2.38}, "birefringence_at_long_wavelengths": 0.054, "birefringence_at_589_nm": 0.05, "abbe_number": 18, "onset_of_direct_absorption_at_1_per_μm_eV": 3.76, "onset_above_band_gap_eV": 0.2, "onset_of_direct_absorption_at_10_per_μm_eV": 4.24, "direct_absorption_at_589_nm_per_μm": 0, "efficiency_of_an_ideal_solar_cell_0.5_μm_thick_by_direct_absorption_percent": 0.4}, "structure": {"cell": {"a": 5.797, "c": 9.269}, "sites": [["Ag", "2a", 0, 0, 0], ["Zn", "2b", 0, 0, 0.5], ["P", "2c", 0, 0.5, 0.25], ["S", "8g", 0.2026, 0.2693, 0.3611]], "relaxed_in": "r²SCAN", "starting_structure": "a calculated one from the Open Quantum Materials Database"}, "ground_state": {"method": "r²SCAN", "program": "dft", "energy_above_hull_meV_per_atom": 0, "magnetic_order": "none"}, "notes_on_the_results": {"notes": ["Every transition is moved up by 0.83 eV, which makes the least direct gap 3.68 eV, as in HSE06. The band gap in HSE06 is 3.56 eV, and without phonons nothing is absorbed between the two.", "The transition across r²SCAN's least direct gap, at the zone-boundary point k = (0.5, 0.5, 0), is weak: its Kane energy 2|p|²/m is 0.08 eV, as a mean over polarisations (0.12 across c and 0.00 along c). The first transition at that point whose mean Kane energy is 1 eV or more lies 0.50 eV higher.", "The polarisations' onsets lie close together: their spread, from where one reaches 1 per μm to where all do, is 0.08 eV.", "Up to 11 eV, the mean ε₂, smoothed, has 5 peaks, of which the lowest in energy and the most prominent are 8.4 at 5.5 eV, 7.5 at 6.3 eV, 6.9 at 9.0 eV and 6.3 at 9.6 eV."]}, "run_times": {"this_property": ["HSE06 single point with band energies (7 atoms, 4×4×4 k-mesh, bands at 2 k-points): 15 s on 16 vCPUs (AMD EPYC).", "r²SCAN single point with independent-particle optics, 2 runs (7 atoms, 5×5×5 k-mesh): 12 s (1 k-point for the optics, 14 empty bands) and 73 s (30 empty bands) on 4 vCPUs (AMD EPYC).", "Together these used 9.7 vCPU-minutes."]}}